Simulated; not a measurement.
{"formula": "HgCd3Cl8", "space_group": "R-3m", "property": "point defect", "of": {"defect": "interstitial Cl"}, "method": {"name": "HSE06 supercell at one k-point, with the atoms held where r²SCAN+rVV10 left them after a search in PBEsol, and corrected for its size", "program": "VASP 6.6.1, with our DFT code for the band gap and the permittivities, and pydefect 0.10.1 for the correction"}, "notes": ["Charges from +3 to −1 were calculated, in a supercell of 48 atoms whose images lie 10.6 Å apart. There, at one mean-value k-point, away from Γ, VASP relaxed 16 defect structures with PBEsol, and then, with r²SCAN+rVV10, the best at each charge that the defect held. A relaxation stops, often at its first step in the second functional, once it is predicted to gain under 4 meV more in the first or 8 meV in the second, and that gain is counted. One that runs out of steps may have up to 50 meV left. The size correction (after Kumagai and Oba) uses a static permittivity of 4.0 to 8.5 by axis.", "Each charge's spin was chosen at a k-point that splits degenerate levels, and in PBEsol unless another came close there, so a higher one may be the true one. Only its likeliest places were calculated, so a lower one may have been missed. Only the nearest neighbours are listed, so longer bonds may be left out.", "The remaining notes are on the crystal's structure and ground state.", "The gap of a halide in r²SCAN+rVV10 is typically 25 to 35% too narrow, by our tests."], "caution": "Some of these results are doubtful; see the notes after them.", "values": {"host_band_gap_eV": 3.78, "stable_charges": [1, 0, -1], "transition_levels": [{"charges": "+1/0", "above_valence_band_eV": 1.89, "below_conduction_band_eV": 1.89}, {"charges": "0/-1", "above_valence_band_eV": 2.03, "below_conduction_band_eV": 1.75}]}, "structure": {"cell": {"a": 7.7, "c": 17.432}, "sites": [["Hg", "3a", 0, 0, 0], ["Cd", "9e", 0.5, 0, 0], ["Cl", "6c", 0, 0, 0.2511], ["Cl", "18h", 0.1641, 0.8359, 0.5838]], "relaxed_in": "r²SCAN+rVV10", "starting_structure": "a calculated one from the Alexandria database"}, "ground_state": {"method": "r²SCAN+rVV10", "program": "our DFT code", "energy_above_hull_meV_per_atom": 8, "magnetic_order": "none"}, "notes_on_the_results": {"notes": ["VASP then ran HSE06 on three of the defect's structures and on the perfect cell, with the atoms held. Those are the states that were stable in r²SCAN or might become so, and the hybrid hasn't tested any other charge. The valence-band top is the perfect cell's highest level, moved by r²SCAN's step from its k-point to the true top, and the gap of 3.8 eV is HSE06's by our DFT code. These values leave out spin–orbit coupling, which narrows the ground state's gap by 0.04 eV.", "As the Fermi level rises through the gap, the defect's charge goes from +1 to 0, then −1. (+1/0) lies 1.89 eV above the valence-band top and 1.89 eV below the conduction-band bottom. (0/−1) lies 2.03 eV above the valence-band top and 1.75 eV below the conduction-band bottom.", "Counting from the valence-band top, the study from r²SCAN+rVV10's energies, in the same gap, has (+1/0) at 1.77 eV; (0/−1) at 2.03 eV.", "At a charge of −1, it has 1 Hg at 2.44 Å, 2 Cd at 2.86 Å and 3 Cl at 2.93 to 2.97 Å, and 2 Cl atoms have moved 0.8 to 0.9 Å away from it. At a charge of 0, with one unpaired electron and 75% of the atoms' spin on two Cl, it has 1 Hg at 2.49 Å and 2 Cl at 2.63 to 2.66 Å, and 2 Cl atoms have moved 0.7 Å away from it. At a charge of +1, it has 2 Cl at 2.17 to 2.32 Å.", "The charge 0 is stable by only 0.07 eV, which is within this method's error, so it may not be stable at all. HSE06 often makes so wide a gap too narrow, by a few tenths of an eV or, in the widest, by over 2 eV, so levels may lie further from one edge or both than is given, and one just inside the true gap may be missed."], "on_the_method": {"known_error": "This sort of defect wasn't checked systematically, but donors' levels deeper than 0.1 eV were 0.3 eV from measured ones on average, and anion vacancies' 0.5 eV."}}, "run_times": {"this_property": ["Our DFT code, r²SCAN single point, 2 runs (12 atoms): 9 s (50 k-points) and 17 s (5×5×5 k-mesh) on 4 vCPUs (Intel Xeon).", "Our DFT code, r²SCAN single point with band energies, 3 runs (12 atoms): from 5 s (50 k-points, bands at 4 k-points) to 10 s (50 k-points, bands at 49 k-points) on 4 vCPUs, summing to 23 s.", "Our DFT code, HSE06 single point with band energies (12 atoms, 50 k-points, bands at 1 k-point): 35 s on 16 vCPUs (AMD EPYC).", "Our DFT code, r²SCAN DFPT Γ-point phonons, permittivity and Born charges with their ground state (12 atoms, 4×4×4 k-mesh, further k-points of its own for the field's response): 29 s on 16 vCPUs (AMD EPYC).", "pydefect, finite-size charge corrections, 20 runs: 2 to 3 s each on 4 vCPUs, summing to 48 s.", "Its runs, timed or not, include those on the perfect crystal, and the semilocal search for the defect's structures."]}}